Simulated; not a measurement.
{"formula": "SrSn(PO4)2", "space_group": "C2/c", "property": "point defect", "of": {"defect": "Sr vacancy"}, "method": {"name": "r²SCAN supercell at one k-point, searched from several starting structures in PBEsol, corrected for its size, and set against HSE06's band edges", "program": "VASP 6.6.1, with our DFT code for the band edges and the permittivity, and pydefect 0.10.1 for the correction"}, "notes": ["Charges from +2 to −2 were calculated, in a supercell of 96 atoms whose images lie 9.7 Å apart. There, at one mean-value k-point, away from Γ, VASP relaxed 44 defect structures with PBEsol, and then, with r²SCAN, the best at each charge that the defect held. A relaxation stops, often at its first step in the second functional, once it is predicted to gain under 4 meV more in the first or 8 meV in the second, and that gain is counted. One that runs out of steps may have up to 50 meV left. The size correction (after Kumagai and Oba) uses a static permittivity of 6.5 to 9.5 by axis.", "The remaining notes are on the crystal's structure and ground state.", "The gap in r²SCAN is typically 20 to 30% too narrow, by our tests."], "caution": "Some of these results are doubtful; see the notes after them.", "values": {"stable_charges": null, "transition_levels": null, "formation_energy_with_fermi_level_at_valence_band_top_eV": null, "formation_energy_with_fermi_level_in_mid_gap_eV": null}, "structure": {"cell": {"a": 16.746, "b": 5.24, "c": 8.133, "beta": 115.98}, "sites": [["Sr", "4e", 0, 0.6796, 0.25], ["Sn", "4c", 0.25, 0.25, 0], ["P", "8f", 0.1416, 0.2383, 0.258], ["O", "8f", 0.0513, 0.2801, 0.1012], ["O", "8f", 0.1416, 0.0197, 0.8544], ["O", "8f", 0.1584, 0.459, 0.3983], ["O", "8f", 0.2209, 0.2297, 0.2127]], "relaxed_in": "r²SCAN", "starting_structure": "a measured one from the Crystallography Open Database"}, "ground_state": {"method": "r²SCAN", "program": "our DFT code", "energy_above_hull_meV_per_atom": 0, "magnetic_order": "none"}, "notes_on_the_results": {"notes": ["The band edges are HSE06's, by our DFT code, 5.8 eV apart. Aligned by the mean electrostatic potential, HSE06's valence-band top lies 0.84 eV below r²SCAN's, and its conduction-band bottom 0.30 eV above r²SCAN's, whose gap is 4.69 eV with the supercell's settings. These values leave out spin–orbit coupling, which hardly changes the ground state's gap. Unless it is said below, a deep level stays put while those edges move, so its depth changes by that edge's shift.", "The defect's levels aren't settled, since at a charge of +2 the whole cell rearranged. Started from the same rearrangement, the perfect supercell gains nothing that matters in PBEsol, so the rearrangement is the defect's own, and reaches too far for this cell.", "The study goes on without counting those runs of the defect, so none of the numbers below is settled. As the Fermi level rises through the gap, the defect's charge goes from 0 to −1, then −2. (0/−1) isn't settled: at a charge of 0, a further hole may well be held like the one before it, but this method can't show by how much. (−1/−2) lies 2.23 eV above the valence-band top and 3.60 eV below the conduction-band bottom: its hole traps itself on a single O (one with 1 P and 1 Sr neighbours). That comes from the closed shell's own orbital, counted from the band edge, which avoids the self-interaction that spreads such a carrier. This level moves with that edge, so HSE06's shift is no part of its depth. It isn't known whether the defect can turn positive.", "At a charge of −2, its 8 nearest O (at first 2.61 to 2.74 Å away) move by up to 0.3 Å outwards. At a charge of −1 the defect has the trapped hole. 80% of its orbital is on one O, with 9% on another O nearby. The first O's bond to P, of 1.48 Å, lengthens by 0.09 Å, and its bond to Sr, of 2.50 Å, lengthens by 0.30 Å. The O moves 0.19 Å relative to those neighbours.", "Formation energy, not settled: 1.59 eV with the Fermi level in mid-gap (4.94 eV or less at the valence-band top and −4.24 eV at the conduction-band bottom), under the conditions of growth that favour the defect most, with a chemical potential, counted from the element at 0 K, of −7.47 eV for Sr, in equilibrium with O₂ gas at 1000 K and 1 bar and solid SnP₂O₇ from the Materials Project. Under the conditions that favour it least, it costs 2.32 eV more. Where the energy is below zero, the defect would form until it had moved the Fermi level.", "At a charge of −1 the defect can capture an electron from the conduction-band bottom, which frees 3.60 eV. Its luminescence isn't settled, since its levels aren't, so these numbers are only for information. The atoms then move, by 3.3 amu^½ Å in mass-weighted distance, and give 1.42 eV to phonons, so the emission peaks at 2.18 eV. Of that relaxation, 0.38 eV is the correction for the cell's size, mostly for the ions' polarisation beyond it. The motion and its forces are only those within the cell. By the forces that set off that motion, the phonons' mean energy is 90 meV, and so the Huang–Rhys factor is 16. That makes the band 0.84 eV wide at half its height in the cold, and 0.87 eV at 300 K. The two states' parabolas cross 0.83 eV up, which is the classical barrier to capture without light. Any error in HSE06's gap passes into these energies.", "At a charge of +2, +1 and 0 at least one starting structure didn't settle, or rearranged the whole cell, and is left out. At a charge of 0 or above, the vacancy's holes can bond the anions around it in many ways. So further starting structures brought those anions together, or moved one towards the empty site. The most promising new structures, if any, were also relaxed in r²SCAN, and count where it finds them clearly lower. A still lower one isn't ruled out.", "These further numbers aren't settled. A state at a charge of 0 isn't counted, since this method can't put a further, loosely held hole on the same footing as the trapped first one. A state at a charge of +2 isn't counted, since the whole cell rearranged. If they are counted, then by r²SCAN's own states, at +2, +1, 0, −1 and −2, without the trapped one, (0/−1) lies 1.11 eV above the valence-band top, and the uncounted state at a charge of +2 misses being stable by 0.31 eV."], "on_the_method": {"known_error": "This sort of defect wasn't checked systematically, but donors' levels deeper than 0.1 eV were 0.4 eV from measured ones on average, and anion vacancies' 0.6 eV; formation energies were 0.5 eV off for Schottky and Frenkel pairs, nearly all in halides, and a like calculation of neutral oxygen vacancies was 0.8 eV off."}}, "run_times": {"this_property": ["Our DFT code, r²SCAN single point (24 atoms, 36 k-points): 17 s on 4 vCPUs (AMD EPYC).", "Our DFT code, HSE06 single point (24 atoms, 16 k-points): 40 s on 16 vCPUs (AMD EPYC).", "Our DFT code, r²SCAN single point with band energies (24 atoms, 72 k-points, bands at 4 k-points): 8 s on 16 vCPUs (AMD EPYC).", "Our DFT code, r²SCAN DFPT Γ-point phonons, permittivity and Born charges with their ground state (24 atoms, 36 k-points, further k-points of its own for the field's response): 44 s on 16 vCPUs (AMD EPYC).", "pydefect, finite-size charge corrections, 41 runs: 2 to 7 s each on 4 vCPUs, summing to 2.1 min.", "Its runs, timed or not, include those on the perfect crystal, and any on an element, but not those behind its hull of competing phases."]}}